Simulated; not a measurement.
{"material": "amorphous Ti₆₅Zr₂₇Si₈ oxide", "family": "amorphous high-κ oxides", "design": {"base": "Ti", "second": "Zr", "second_percent": 27, "third": "Si", "third_percent": 8, "fourth": null, "fourth_percent": 0, "nitrogen": 0}, "nominal_atomic_percent": {"O": 66.67, "Si": 2.67, "Ti": 21.67, "Zr": 9.0}, "method": "The learned potential PET-MAD-S 1.6 cooled 6 melts of about 100 atoms (starting temperature 3100 to 3900 K) at 69 to 86 K/ps, with its pressure corrected to DFT's, to 45% of their starting temperature, and then to 300 K in a few ps. r²SCAN+rVV10 then relaxed each glass's atoms and volume at 0 K. Springs kept the hot anions from pairing. So fast a quench leaves more disorder than a real glass has, and the composition may really crystallise or unmix. VASP then calculated the cells in r²SCAN+rVV10 at one k-point, without spin. A learned potential proposes how the ions follow a strain or a field, and directions in which it slides are pinned. That can leave one cell's modulus a fifth too high. The moduli are Voigt's averages, an upper bound. Neighbours are counted within 1.32 times the cation's usual distance to its three nearest anions, and their means are over the cations. The mean bond length averages each kind of bond's median. The formation energy is from the elements' crystals and molecules, with no correction. The electrons' responses are plain r²SCAN's. The spectrum is of independent electrons on a finer mesh, with the empty bands raised by HSE06's shift. Tauc's line is fitted where α is 30,000 to 200,000 per cm, and no gap is given where it ends well below the cells' lowest transitions. The index is at 633 nm, from ε∞ in a finite field, with that spectrum's dispersion.", "check_against_measurements": {"summary": "Against measurements on dense films and bulk glasses of oxides and oxynitrides, this method's mean error, and its root-mean-square error in a change, were: density 1% low and 5% (45 cases); Young's modulus 18% low and 21% (29 cases); index 1% high and 3% (34 cases); dielectric constant κ 3% low and 37% (76 cases); Tauc gap 13% low and 23% (31 cases, and 1 with no value). Over amorphous materials of all sorts, they were 1% high and 2% for 50 bond lengths, and 1% high and 13% for 53 coordination numbers. No formation energy or thermal conductivity was compared.", "properties": {"density": {"bar": "met", "least_change_taken_as_resolved": "12%"}, "Young's modulus": {"bar": "missed, with an error in a change of 21% (23% among films), against a bar of 11% and 64% for predicting no change", "least_change_taken_as_resolved": "26%"}, "refractive index": {"bar": "missed, with an error in a change of 4.1% among films, against a bar of 3.5% and 19% for predicting no change", "least_change_taken_as_resolved": "7%"}, "dielectric constant κ": {"bar": "missed, with an error in a change of 37% (45% among films), against a bar of 15% and 90% for predicting no change", "least_change_taken_as_resolved": "57%"}, "Tauc gap": {"bar": "missed, with an error in a change of 23%, against a bar of 9% and 39% for predicting no change", "least_change_taken_as_resolved": "26%"}, "mean bond length": {"bar": "missed, with an error in a change of 2.7% among films, against a bar of 2% and 22% for predicting no change", "least_change_taken_as_resolved": "4%"}, "mean coordination number": {"bar": "missed, with an error in a change of 13% (15% among films), against a bar of 10% and 69% for predicting no change", "least_change_taken_as_resolved": "17%"}}}, "density_g_per_cm3": {"mean": 4.32, "standard_error": 0.037, "cells": 5}, "youngs_modulus_gpa": {"mean": 120.869, "standard_error": 3.961, "cells": 5}, "refractive_index": {"mean": 2.307, "standard_error": 0.016, "cells": 4}, "static_dielectric_constant": {"mean": 25.852, "standard_error": 1.502, "cells": 4}, "tauc_gap_ev": {"mean": 4.045, "standard_error": 0.039, "cells": 4}, "mean_coordination": {"mean": 5.802, "standard_error": 0.04, "cells": 5}, "mean_bond_length_angstrom": {"mean": 1.989, "standard_error": 0.004, "cells": 5}, "formation_energy_ev_per_atom": {"mean": -3.353, "standard_error": 0.001, "cells": 5}, "neighbours": {"O": {"Si": {"number": 0.168, "median_distance_angstrom": 1.631}, "Ti": {"number": 1.82, "median_distance_angstrom": 1.943}, "Zr": {"number": 0.913, "median_distance_angstrom": 2.148}}, "Si": {"O": {"number": 4.0, "median_distance_angstrom": 1.631}}, "Ti": {"O": {"number": 5.63, "median_distance_angstrom": 1.943}}, "Zr": {"O": {"number": 6.778, "median_distance_angstrom": 2.148}}}, "spectrum": {"note": "Near and below the gap it includes the defect states that so fast a quench leaves.", "photon_energy_ev": [3.0, 3.5, 4.0, 4.5, 5.0, 5.5, 6.0, 6.5, 7.0], "epsilon_2": [0.0, 0.0, 0.019, 0.777, 2.887, 4.882, 5.972, 5.725, 5.629]}, "notes_on_the_results": {"remarks": ["Cell 5 gave no relaxation. The relaxation stalled.", "HSE06's highest filled and lowest empty levels at Γ, which may be a defect's, lie 4.06, 4.18, 4.00, 3.96 eV apart in the cells. It puts the six levels on each side of the gap 1.19 eV further apart, on average, than r²SCAN does.", "Tauc's line is fitted to the cells' mean r²SCAN spectrum of independent electrons, raised by that much, where α is 30,000 to 200,000 cm⁻¹. α first reaches 10,000 cm⁻¹ at 4.20 eV and 100,000 cm⁻¹ at 4.65 eV.", "The cells' own indices are 2.270, 2.347, 2.309, 2.302, and those cells' mean density is 4.328 g/cm³."]}, "run_times": ["melt and quench on the learned potential PET-MAD-S 1.6 (with VASP's single points, to correct its pressure), 6 runs (99 to 102 atoms): 3,174 to 4,929 s each on 4 vCPUs (AMD EPYC, Intel Xeon).", "r²SCAN+rVV10 relaxation in VASP, 6 runs (99 to 102 atoms): 316 to 6,006 s each on 16 vCPUs (AMD EPYC).", "r²SCAN response to a field in VASP, 4 runs (99 to 102 atoms): 1,410 to 2,364 s each on 16 vCPUs (AMD EPYC).", "r²SCAN+rVV10 force constants in VASP, 4 runs (99 to 102 atoms): 554 to 983 s each on 16 vCPUs (AMD EPYC).", "r²SCAN+rVV10 elastic constants in VASP, 5 runs (99 to 102 atoms): 1,183 to 3,051 s each on 16 vCPUs (AMD EPYC).", "HSE06 levels in VASP, 4 runs (99 to 102 atoms): 218 to 343 s each on 16 vCPUs (AMD EPYC).", "r²SCAN optical spectrum in VASP, 4 runs (99 to 102 atoms): 580 to 978 s each on 16 vCPUs (AMD EPYC, Intel Xeon).", "r²SCAN response to a field in VASP (again, by damped steps, as the Born charges had missed their sum rule) (102 atoms): 3,653 s on 16 vCPUs (AMD EPYC)."]}